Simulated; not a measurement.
{"formula": "BeBr2", "space_group": "Ibam", "property": "relaxed structure and ground state", "method": {"name": "PBE", "program": "VASP 6.6.1", "in_general": "The crystal is relaxed with density functional theory in VASP, a plane-wave PAW code, using PBE, a GGA functional, with spin. DFT starts from a learned potential's guess (PET-MAD or PET-OMat) where that lies near the starting structure, and from the starting structure too where the guess goes far. A few collinear magnetic orders are tried wherever a moment survives, and the relaxation keeps the starting symmetry unless such an order lowers it. All this is at 0 K, for perfectly ordered crystals, without zero-point energy, spin–orbit coupling, a Hubbard U or long-range dispersion forces. VASP gives the energies, forces and stresses, and our own optimiser moves the atoms and the cell, with the stress corrected for the finite cutoff."}, "caution": "Some of these results are doubtful; see the notes after them.", "structure": {"cell": {"a": 6.5, "b": 11.895, "c": 5.588}, "sites": [["Be", "4a", 0, 0, 0.25], ["Br", "8j", 0.1849, 0.1011, 0]], "relaxed_in": "PBE", "starting_structure": "a measured one from the Crystallography Open Database", "before_relaxation": {"space_group": "Ibam", "cell": {"a": 5.569, "b": 10.405, "c": 5.543}, "sites": [["Be", "4a", 0, 0, 0.25], ["Br", "8j", 0.2142, 0.115, 0]]}}, "values": {"volume_Å3_per_atom": 36.01, "density_g_per_cm3": 2.6, "formation_energy_eV_per_atom": -1.042, "band_gap_eV": 5.14, "least_direct_gap_eV": 5.24, "magnetic_order": "none"}, "measured": ["Measured at an unlisted temperature: a = 5.569 Å, b = 10.405 Å and c = 5.543 Å (Zhurnal Neorganicheskoi Khimii 45, 1619, 2000; COD 1526850). The relaxed volume is 34.5% larger. In the measured cell, the relaxed fractional coordinates put every atom within 0.22 Å of its measured place."], "notes_on_the_results": {"notes": ["Relaxed BeBr₂: space group Ibam, 6 atoms in the primitive cell, 36.01 Å³ per atom, 2.60 g/cm³", "Neighbours: Be has 4 Br at 2.20 Å [BeBr₄ tetrahedron, angles 101 to 114°]. Br has 2 Be at 2.20 Å (79° apart). The shortest Be–Be distance is 2.79 Å.", "The strongest bonds, judged by their lengths, form chains, and the shortest contact between those is Br–Br at 4.59 Å.", "Formation energy: −1.042 eV per atom, from hcp Be (space group P6_3/mmc) and solid Br₂ (space group Cmce).", "Magnetism: no moments survive from a start with parallel spins.", "Band gap (PBE): 5.14 eV, indirect, from the zone-boundary point k = (0.5, 0.5, 0) to Γ. The least direct gap is 5.24 eV, at Γ. Here k is in the reciprocal axes of the conventional cell."], "on_the_method": {"caveats": ["Its layers, chains or molecules are all but unbound in this functional, so its volume probably depends on where the relaxation stopped."]}}, "run_times": {"this_calculation": ["VASP, PBE single point (6 atoms, 32 k-points, spin-polarised, light settings): 21 s on 16 vCPUs (AMD EPYC).", "The learned potential PET-OMat, finite-difference Hessian to precondition DFT's relaxation, 3 runs (6 atoms): 8 to 9 s each on 4 vCPUs (AMD EPYC), summing to 25 s.", "VASP, PBE relaxation, 3 runs (6 atoms): from 44 s (32 k-points, 3 steps) to 73 s (32 k-points, 7 steps) on 16 vCPUs, summing to 2.8 min.", "VASP, PBE single point with band energies (6 atoms, 48 k-points, bands at 73 k-points): 35 s on 16 vCPUs (Intel Xeon).", "Together these used 62 vCPU-minutes."]}}